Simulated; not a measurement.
{"reaction": "[Cd(C₄H₄O₆)(H₂O)₅] ⇌ [Cd(C₄H₄O₆)(OH)(H₂O)₂]⁻ + 2 H₂O + H⁺", "what": "Loss of a proton from Cd(II) with 1 × L-tartrate, at a net charge of 0", "ligand": {"name": "L-tartrate", "as_a_neutral_molecule": "C₄H₆O₆", "SMILES_without_its_movable_protons,_and_with_its_donors_numbered": "[O-:2]C(=[O:3])[C@H]([O-:1])[C@@H]([O-:6])C([O-:4])=[O:5]"}, "about": "An equilibrium in water at 25 °C and infinite dilution, of the sort that decides what wet etches, cleans and polishes dissolve and keep in solution. A complex here has one central atom, and is given in its lowest form found, with whatever number of bound waters that has. Ions and ligands are crossed to fill series, so many of these species would really precipitate, polymerise or react further, or form too slowly to be seen, and none of that is considered.", "series": ["Loss of a proton from M(II) with 1 × L-tartrate, at a net charge of 0", "Loss of a proton from Cd(II) with 1 × L, at a net charge of 0", "Loss of a proton from Cd(II) with n × L-tartrate, at a net charge of +2 − 2n", "Loss of a proton from Cd(II) with 1 × L-tartrate, at a net charge of q"], "method": {"solvent": "There are two models of the water, both inside a continuum. The fuller one gives each solute 12 explicit outer waters, beyond any that are bound to its centre. The other has no outer waters. The continuum has no hydrogen bonds, and hydrates small or highly charged ions too weakly, so without outer waters a reaction that neutralises charge is often too favourable by many powers of ten.", "structures": "The learned potential OrbMol-v2, with a cheap continuum and corrections from DFT, searched the number of bound waters, the donors, the protons' places, the shape and the conformation. The lowest forms were then relaxed in B3LYP-D4 by PySCF, in C-PCM water with SMD's radii, with def2-SVP on H to F, def2-TZVP on heavier atoms (less the main groups' f functions), and diffuse functions on N, chalcogens and halogens. They were ranked by their free energy in ωB97M-V, the main method, less 8 kJ/mol for each bound water, which is our estimate of its gain from outer waters. The lowest was given outer waters, as were any close second and any likely form with one or two more bound waters, which may last only among outer ones. The lowest of those was then taken, by that method and the potential's vibrations, or by DFT's own where those were in doubt. It's used in every method. The model with no outer waters uses the form from which that cluster was begun, which needn't be its own lowest. Except under its clusters, a species is described below as it is with no outer waters.", "outer_waters": "The learned potential searched about 250 arrangements of the outer waters on that form, and B3LYP-D4 relaxed the whole of the likeliest cluster in which the solute keeps its protons and ligands. Its vibrations are from one-sided differences of DFT's forces, less the potential's estimate of their anharmonic error. A solute X has the chemical potential of X(H₂O)₁₂, less that of (H₂O)₁₂ at a twelfth of the liquid's concentration. One minimum so stands for the liquid's many arrangements. Bound waters may come off as it relaxes, which leaves more than 12 outer ones, and those further ones are subtracted at water's own chemical potential. The solute's conformation isn't searched again among the waters, so it may keep an inner hydrogen bond that they would really open. A free ligand, or an ion with only water's ligands, usually has the mean of two or three independent searches. Any CCSD(T) value with outer waters is ωB97M-V's, plus what CCSD(T) changes in the reaction without them, in which each proton is for this counted as H₃O⁺ less H₂O. There is none if a species has another form among the waters.", "free_energies": "All methods share the terms for nuclear motion: a rigid rotor with B3LYP-D4's unscaled harmonic vibrations, from differences of its forces, with Grimme's free-rotor entropy for modes under about 100 cm⁻¹. Small imaginary wavenumbers, which waters' nearly free turns often give, count as real. The terms include the spin's multiplicity and the symmetry number, which for a complex and its clusters is that of its donors on the nearest ideal polyhedron, halved if it's chiral and its ligand isn't. A linear complex has the whole molecule's, if that is larger. Other forms, conformers and orbital degeneracy aren't counted. Solutes are at 1 mol/L, and water is the pure liquid.", "further_searches": "DFT also relaxed a form of [Cd(C₄H₄O₆)(H₂O)₅] that was taken from a like ion or from a second search, and compared it with outer waters.", "energies": "Final energies are single points by PySCF, in the def2-TZVPD basis with density fitting, in SMD's continuum of water at 25 °C, with SMD18's radii for Br and I and at least 2 Å for each metal. Elements past Kr have def2's scalar-relativistic core potentials, and there is no other relativity, no spin–orbit coupling and no counterpoise correction. The second continuum is C-PCM, with 1.2 times the van der Waals radii (1.32 Å for H, and at least 2.4 Å for metals) and no surface tensions. The values in a vacuum are on the same structures. There most ions with two or more negative charges don't bind their last electrons, which only the basis holds in.", "water": "With outer waters, a water molecule's chemical potential is the step from (H₂O)₁₂ to (H₂O)₁₃, by the means of about 16 searches of each. Without them, it's that of one molecule in the continuum, at 55.34 mol/L.", "protons": "With outer waters, the proton's chemical potential is calculated, as the step from (H₂O)₁₂ to H⁺(H₂O)₁₂. Without them it isn't calculated: its hydration free energy is −1112.5 kJ/mol, which Tissandier and colleagues derived from measurements (as given by Kelly, Cramer and Truhlar, J. Phys. Chem. B 111, 408).", "properties": "Charges, spins and Wiberg's bond orders are of ωB97M-V's orbitals in SMD, in intrinsic atomic orbitals that are built on the free atoms' Hartree–Fock orbitals. The frontier levels are that calculation's too, where the lowest empty one is often a diffuse state, and the dipole is about the centre of mass.", "tests": "Of 464 species that were searched again with twice the starts, 13 came out over 14 kJ/mol lower with outer waters, which is 2.5 powers of ten in a constant, and 13 as much higher. The largest fall was 25 kJ/mol. Of 925 searches of outer waters on ions that had several, 1 ended over 25 kJ/mol above their middle one, or the lower of two. Such a stray is left out, but wouldn't be noticed in a complex with a ligand, which nearly always has only one. In 189 reactions with no outer waters, ωB97M-V/def2-QZVPPD was 2.9 kJ/mol from the main method on average (4.2% of their free energies' mean size). In 189 reactions with no outer waters, ωB97M-V by Psi4 was 0.9 kJ/mol from the main method on average (1.3% of their free energies' mean size).", "runs": "The runs below include those on rival forms, whose warnings needn't apply to the forms that are used."}, "results": [{"model": "with 12 outer waters", "equation": "[Cd(C₄H₄O₆)(H₂O)₅] ⇌ [Cd(C₄H₄O₆)(OH)(H₂O)₂]⁻ + 2 H₂O + H⁺", "known_error": "Against 183 pKa values of complexes and oxoacids that were measured, or follow from measured constants, ωB97M-V's values with 12 outer waters were 1.6 powers of ten off on average (26% of their mean size), with a mean error of −0.3. The other methods' average misses were: PBE0-D3(BJ) 2.2, r²SCAN-D4 2.6, CCSD(T) 2.1 (on 81). Between like-charged cases that differ only in the ion or the ligand, the 1548 changes were off by 55% of their measured mean size, and 90% of the 1221 of a power of ten or more had the right sign. Within one oxidation state, the 563 changes were off by 80% of their measured mean size, and 85% of the 362 of a power of ten or more had the right sign. The check of ωB97M-V, whose marks were 2 powers of ten, 50% and 85%, was missed. For the 50 with this case's charges, the mean error was −1.0, with a standard deviation of 2.2. For the 7 with this ion, the mean error was −0.4, with a standard deviation of 1.8. For the 9 with this ligand, the mean error was −1.7, with a standard deviation of 3.1.", "scatter": "Independent searches of one solute's outer waters scatter by about 6 kJ/mol, which here is a standard deviation of about 1.4 in the value.", "pKa": {"ωB97M-V": 9.3, "PBE0-D3(BJ)": 5.8, "r²SCAN-D4": 6.4}, "agreement": "The 3 methods agree in sign, and span 3.5, or 38% of ωB97M-V's value. They share the structures and the model of the water, whose errors aren't in that spread."}, {"model": "with no outer waters", "equation": "[Cd(C₄H₄O₆)(H₂O)₅] ⇌ [Cd(C₄H₄O₆)(OH)(H₂O)₂]⁻ + 2 H₂O + H⁺", "known_error": "Against 184 pKa values of complexes and oxoacids that were measured, or follow from measured constants, ωB97M-V's values with no outer waters were 3.7 powers of ten off on average (61% of their mean size), with a mean error of −1.6. The other methods' average misses were: PBE0-D3(BJ) 3.7, r²SCAN-D4 3.6, LC-ωPBE-D3(BJ) 3.8, CCSD(T) 4.3 (on 98). Between like-charged cases that differ only in the ion or the ligand, the 1583 changes were off by 91% of their measured mean size, and 87% of the 1256 of a power of ten or more had the right sign. Within one oxidation state, the 564 changes were off by 118% of their measured mean size, and 85% of the 363 of a power of ten or more had the right sign. The check of ωB97M-V, whose marks were 2 powers of ten, 50% and 85%, was missed. For the 51 with this case's charges, the mean error was −1.4, with a standard deviation of 3.9. For the 7 with this ion, the mean error was +0.0, with a standard deviation of 1.5. For the 9 with this ligand, the mean error was −3.4, with a standard deviation of 1.5.", "pKa": {"ωB97M-V": 8.8, "PBE0-D3(BJ)": 10.6, "r²SCAN-D4": 10.9, "LC-ωPBE-D3(BJ)": 10.0}, "agreement": "The 4 methods agree in sign, and span 2.1, or 24% of ωB97M-V's value. They share the structures and the model of the water, whose errors aren't in that spread.", "in_another_continuum": {"ωB97M-V in C-PCM": 9.5}}], "free_energy's_parts_kJ_per_mol": {"ωB97M-V energy in a vacuum": 1371.9, "ωB97M-V SMD solvation": -100.9, "the protons' cited hydration": -1112.5, "B3LYP-D4 nuclear motion, with spin and symmetry": -108.1, "total with no outer waters": 50.3, "ωB97M-V change to the model with outer waters": 2.7, "total with 12 outer waters": 53.0}, "species": [{"species": "[Cd(C₄H₄O₆)(H₂O)₅]", "spin": "singlet", "coordination_number": 7, "shape": "capped trigonal prismatic", "opposite_each_other": ["H₂O and H₂O", "H₂O and H₂O"], "bonds_to_the_centre": [{"donor": "carboxyl O of C₄H₄O₆", "B3LYP-D4_lengths_Å": [2.354], "ωB97M-V_bond_orders": [0.11]}, {"donor": "alcohol OH of C₄H₄O₆", "B3LYP-D4_lengths_Å": [2.4], "ωB97M-V_bond_orders": [0.08]}, {"donor": "H₂O", "B3LYP-D4_lengths_Å": [2.361, 2.375, 2.402, 2.402, 2.423], "ωB97M-V_bond_orders": [0.1, 0.1, 0.09, 0.09, 0.08]}], "ωB97M-V_charges_e": {"Cd": 1.59, "C₄H₄O₆": -1.75, "H₂O, on average": 0.03}, "the_ligands'_movable_protons_are_on": {"alcohol O, bound to the centre": 1, "alcohol O": 1}, "most_positive_proton": {"on": "O", "ωB97M-V_charge_e": 0.429, "B3LYP-D4_bond_length_Å": 0.971}, "ωB97M-V_levels_eV": {"highest filled": -9.775, "lowest empty": 0.422}, "ωB97M-V_dipole_D": 26.69, "ωB97M-V_SMD_solvation_energy_kJ_per_mol": -345.7, "B3LYP-D4_zero_point_energy_kJ_per_mol": 557.9, "symmetry_number": 1, "searched": {"relaxations by the learned potential": 792, "constitutions ranked by DFT": 90, "forms that DFT began to relax": 17}, "other_forms": [{"form": "[Cd(C₄H₄O₆)(H₂O)₃]", "spin": "singlet", "shape": "octahedral", "donors": {"carboxyl O of C₄H₄O₆": 2, "alcohol OH of C₄H₄O₆": 1, "H₂O": 3}, "the_ligands'_movable_protons_are_on": {"alcohol O, bound to the centre": 1, "alcohol O": 1}, "free_energy_above_it_with_no_outer_waters_kJ_per_mol": {"ωB97M-V": -14.8, "PBE0-D3(BJ)": -18.3, "r²SCAN-D4": -8.0, "LC-ωPBE-D3(BJ)": -24.0}}, {"form": "[Cd(C₄H₄O₆)(H₂O)₄]", "spin": "singlet", "shape": "capped octahedral", "donors": {"carboxyl O of C₄H₄O₆": 1, "alcohol OH of C₄H₄O₆": 2, "H₂O": 4}, "the_ligands'_movable_protons_are_on": {"alcohol O, bound to the centre": 2}, "free_energy_above_it_with_no_outer_waters_kJ_per_mol": {"ωB97M-V": -6.0, "PBE0-D3(BJ)": -6.0, "r²SCAN-D4": -2.8, "LC-ωPBE-D3(BJ)": -9.5}}, {"form": "[Cd(C₄H₄O₆)(H₂O)₄]", "spin": "singlet", "shape": "octahedral", "donors": {"carboxyl O of C₄H₄O₆": 2, "H₂O": 4}, "the_ligands'_movable_protons_are_on": {"alcohol O": 2}, "free_energy_above_it_with_no_outer_waters_kJ_per_mol": {"ωB97M-V": -11.5, "PBE0-D3(BJ)": -15.1, "r²SCAN-D4": -11.1, "LC-ωPBE-D3(BJ)": -13.7}}], "B3LYP-D4_harmonic_wavenumbers_cm⁻¹": "25 41 45 64 69 71 77 79 91 95 99 101 111 121 125 136 145 162 166 183 195 213 222 248 262 267 279 311 330 334 376 387 390 392 397 461 476 479 484 489 505 533 567 615 645 707 747 771 800 856 878 910 982 1073 1118 1177 1216 1294 1328 1364 1366 1407 1442 1562 1576 1577 1598 1608 1621 1630 3079 3094 3436 3471 3577 3753 3755 3757 3772 3800 3807 3830 3834 3834", "B3LYP-D4_atoms_Å": "Cd 0.000 0.000 0.000; O 1.526 -1.777 0.226; C 1.129 -2.975 0.092; O 1.748 -3.991 0.469; C -0.243 -3.191 -0.574; O -0.602 -1.975 -1.224; C -1.282 -3.650 0.472; O -1.226 -2.883 1.669; C -2.706 -3.559 -0.130; O -3.442 -2.648 0.353; O -3.003 -4.350 -1.049; H -0.140 -3.993 -1.321; H -1.067 -4.705 0.706; O 2.159 1.053 0.011; O -2.399 -0.044 0.116; O -0.056 -0.467 2.328; O -0.084 0.883 -2.188; O -0.491 2.285 0.640; H -1.396 -2.082 -1.770; H -2.114 -2.475 1.737; H 2.211 1.797 0.633; H 2.796 0.400 0.344; H -2.766 -0.954 0.217; H -2.723 0.448 0.886; H -0.777 0.008 2.771; H -0.372 -1.397 2.245; H -0.007 1.851 -2.181; H -0.937 0.702 -2.615; H -1.430 2.486 0.500; H -0.352 2.416 1.592", "forms_compared_with_outer_waters": {"about": "Each is from its own search, and as DFT left it. Their free energies are by ωB97M-V and the learned potential's vibrations, and are unsure by about 10 kJ/mol. ", "forms": [{"form": "[Cd(C₄H₄O₆)(H₂O)₅]", "spin": "singlet", "shape": "capped trigonal prismatic", "donors": {"carboxyl O of C₄H₄O₆": 1, "alcohol OH of C₄H₄O₆": 1, "H₂O": 5}, "the_ligands'_movable_protons_are_on": {"alcohol O, bound to the centre": 1, "alcohol O": 1}, "free_energy_kJ_per_mol": 0}, {"form": "[Cd(C₄H₄O₆)(H₂O)₃]", "spin": "singlet", "shape": "octahedral", "donors": {"carboxyl O of C₄H₄O₆": 2, "alcohol OH of C₄H₄O₆": 1, "H₂O": 3}, "the_ligands'_movable_protons_are_on": {"alcohol O, bound to the centre": 1, "alcohol O": 1}, "free_energy_kJ_per_mol": 8}, {"form": "[Cd(C₄H₄O₆)(H₂O)₄]", "spin": "singlet", "shape": "octahedral", "donors": {"carboxyl O of C₄H₄O₆": 2, "H₂O": 4}, "the_ligands'_movable_protons_are_on": {"alcohol O": 2}, "free_energy_kJ_per_mol": 17}]}, "its_clusters_with_outer_waters": [{"hydrogen_bonds_given_to_the_outer_waters": 9, "hydrogen_bonds_taken_from_them": 6, "ωB97M-V_charge_on_them_e": 0.11, "B3LYP-D4_bonds_to_the_centre_Å": {"alcohol OH of C₄H₄O₆": [2.383], "carboxyl O of C₄H₄O₆": [2.399], "H₂O": [2.341, 2.378, 2.392, 2.441, 2.462]}, "ωB97M-V_chemical_potential_less_that_with_no_outer_waters_kJ_per_mol": -23.4}], "the_first_cluster's_B3LYP-D4_atoms_Å": "Cd 0.000 0.000 0.000; O 1.425 -1.860 0.513; C 0.949 -3.029 0.682; O 1.570 -3.998 1.158; C -0.524 -3.233 0.283; O -0.941 -2.132 -0.497; C -1.374 -3.424 1.565; O -1.078 -2.443 2.555; C -2.874 -3.346 1.222; O -3.450 -2.281 1.600; O -3.398 -4.288 0.591; H -0.593 -4.163 -0.303; H -1.153 -4.425 1.967; O 2.155 0.882 -0.550; O -2.440 0.043 0.320; O 0.080 0.061 2.376; O -0.385 0.684 -2.205; O -0.393 2.340 0.572; H -1.686 -2.350 -1.125; H -1.919 -1.952 2.664; H 2.224 1.751 -0.106; H 2.851 0.339 -0.116; H -2.709 -0.811 0.719; H -2.948 0.711 0.823; H -0.657 0.641 2.674; H -0.194 -0.864 2.563; H -0.272 1.665 -2.205; H -1.343 0.550 -2.398; H -0.657 2.861 -0.215; H -1.074 2.415 1.275; O -1.916 1.973 2.850; H -2.854 1.852 2.576; H -1.930 2.582 3.604; O -3.875 3.125 -0.709; H -3.927 4.089 -0.618; H -2.938 2.949 -0.894; O -5.286 -3.191 -1.056; H -5.553 -2.366 -0.612; H -4.733 -3.656 -0.381; O 3.764 -0.761 1.009; H 4.562 -1.267 0.797; H 2.989 -1.373 0.881; O -2.866 -2.515 -2.308; H -2.997 -1.562 -2.504; H -3.729 -2.787 -1.917; O 2.117 3.188 1.211; H 1.158 2.980 1.106; H 2.437 2.509 1.853; O 2.258 4.375 -1.311; H 2.385 3.976 -0.422; H 2.945 3.974 -1.865; O -5.600 -0.804 0.849; H -6.391 -1.033 1.360; H -4.895 -1.419 1.171; O -4.367 1.643 1.592; H -4.340 2.213 0.789; H -4.911 0.856 1.360; O 2.675 1.030 2.885; H 1.763 0.675 2.806; H 3.203 0.425 2.323; O -0.239 3.430 -1.924; H 0.663 3.816 -1.783; H -0.701 4.030 -2.528; O -3.074 0.233 -2.296; H -3.743 0.898 -2.515; H -3.003 0.216 -1.307"}, {"species": "[Cd(C₄H₄O₆)(OH)(H₂O)₂]⁻", "spin": "singlet", "coordination_number": 6, "shape": "distorted octahedral", "opposite_each_other": ["OH and alcohol OH of C₄H₄O₆"], "bonds_to_the_centre": [{"donor": "carboxyl O of C₄H₄O₆", "B3LYP-D4_lengths_Å": [2.323], "ωB97M-V_bond_orders": [0.11]}, {"donor": "alcohol OH of C₄H₄O₆", "B3LYP-D4_lengths_Å": [2.425, 2.561], "ωB97M-V_bond_orders": [0.07, 0.06]}, {"donor": "OH", "B3LYP-D4_lengths_Å": [2.142], "ωB97M-V_bond_orders": [0.26]}, {"donor": "H₂O", "B3LYP-D4_lengths_Å": [2.378, 2.383], "ωB97M-V_bond_orders": [0.09, 0.1]}], "ωB97M-V_charges_e": {"Cd": 1.56, "C₄H₄O₆": -1.77, "H₂O, on average": 0.02, "OH": -0.83}, "the_ligands'_movable_protons_are_on": {"alcohol O, bound to the centre": 2}, "most_positive_proton": {"on": "O", "ωB97M-V_charge_e": 0.429, "B3LYP-D4_bond_length_Å": 0.971}, "ωB97M-V_levels_eV": {"highest filled": -9.77, "lowest empty": 0.55}, "ωB97M-V_dipole_D": 15.35, "ωB97M-V_SMD_solvation_energy_kJ_per_mol": -385.0, "B3LYP-D4_zero_point_energy_kJ_per_mol": 398.2, "symmetry_number": 1, "searched": {"relaxations by the learned potential": 264, "constitutions ranked by DFT": 32, "forms that DFT began to relax": 9}, "other_forms": [{"form": "[Cd(C₄H₃O₆)(H₂O)₄]⁻", "spin": "singlet", "shape": "trigonal prismatic", "donors": {"carboxyl O of C₄H₃O₆": 1, "alcohol O of C₄H₃O₆": 1, "H₂O": 4}, "the_ligands'_movable_protons_are_on": {"alcohol O": 1}, "free_energy_above_it_with_no_outer_waters_kJ_per_mol": {"ωB97M-V": 6.8, "PBE0-D3(BJ)": 7.1, "r²SCAN-D4": 1.2, "LC-ωPBE-D3(BJ)": 12.8}}, {"form": "[Cd(C₄H₄O₆)(OH)(H₂O)]⁻", "spin": "singlet", "shape": "tetrahedral", "donors": {"carboxyl O of C₄H₄O₆": 1, "alcohol OH of C₄H₄O₆": 1, "H₂O": 1, "OH": 1}, "the_ligands'_movable_protons_are_on": {"alcohol O, bound to the centre": 1, "alcohol O": 1}, "free_energy_above_it_with_no_outer_waters_kJ_per_mol": {"ωB97M-V": 10.1, "PBE0-D3(BJ)": -2.1, "r²SCAN-D4": 8.3, "LC-ωPBE-D3(BJ)": 2.7}}], "B3LYP-D4_harmonic_wavenumbers_cm⁻¹": "38 45 58 62 67 78 92 100 101 109 128 141 164 172 184 218 243 249 297 304 347 372 383 398 417 459 477 501 524 560 620 651 681 724 795 849 900 907 920 971 1067 1098 1165 1216 1276 1320 1348 1361 1403 1432 1571 1596 1624 1632 3064 3123 3369 3654 3752 3759 3805 3806 3831", "B3LYP-D4_atoms_Å": "Cd 0.000 0.000 0.000; O -0.394 -1.486 1.741; C -1.025 -2.544 1.419; O -1.594 -3.317 2.212; C -1.131 -2.855 -0.090; O 0.035 -2.317 -0.717; C -2.413 -2.204 -0.642; O -2.408 -0.823 -0.288; C -2.529 -2.373 -2.177; O -2.643 -3.537 -2.617; O -2.494 -1.307 -2.859; H -1.183 -3.942 -0.237; H -3.277 -2.709 -0.180; O -0.391 0.403 -2.316; O -1.302 1.780 0.888; O 1.965 0.812 0.258; H -1.066 2.636 0.495; H 2.192 1.291 -0.552; H -1.157 -0.164 -2.584; H -2.708 -0.339 -1.081; H 0.065 -2.556 -1.657; H -0.672 1.316 -2.486; H -2.243 1.658 0.682", "forms_compared_with_outer_waters": {"about": "Each is from its own search, and as DFT left it. Their free energies are by ωB97M-V and the learned potential's vibrations, and are unsure by about 10 kJ/mol. ", "forms": [{"form": "[Cd(C₄H₄O₆)(OH)(H₂O)₂]⁻", "spin": "singlet", "shape": "octahedral", "donors": {"carboxyl O of C₄H₄O₆": 1, "alcohol OH of C₄H₄O₆": 2, "H₂O": 2, "OH": 1}, "the_ligands'_movable_protons_are_on": {"alcohol O, bound to the centre": 2}, "free_energy_kJ_per_mol": 0}, {"form": "[Cd(C₄H₃O₆)(H₂O)₄]⁻", "spin": "singlet", "shape": "octahedral", "donors": {"carboxyl O of C₄H₃O₆": 1, "alcohol O of C₄H₃O₆": 1, "H₂O": 4}, "the_ligands'_movable_protons_are_on": {"alcohol O": 1}, "free_energy_kJ_per_mol": 9}]}, "its_clusters_with_outer_waters": [{"hydrogen_bonds_given_to_the_outer_waters": 5, "hydrogen_bonds_taken_from_them": 8, "ωB97M-V_charge_on_them_e": -0.25, "B3LYP-D4_bonds_to_the_centre_Å": {"carboxyl O of C₄H₄O₆": [2.349], "alcohol OH of C₄H₄O₆": [2.391, 2.454], "OH": [2.178], "H₂O": [2.358, 2.364]}, "ωB97M-V_chemical_potential_less_that_with_no_outer_waters_kJ_per_mol": -45.9}], "the_first_cluster's_B3LYP-D4_atoms_Å": "Cd 0.000 0.000 0.000; O 0.495 -1.849 1.362; C -0.237 -2.861 1.114; O -0.483 -3.785 1.916; C -0.907 -2.883 -0.275; O -0.110 -2.097 -1.142; C -2.329 -2.284 -0.130; O -2.176 -1.018 0.499; C -3.035 -2.217 -1.497; O -3.390 -3.316 -1.987; O -3.192 -1.082 -2.029; H -0.985 -3.920 -0.629; H -2.920 -2.955 0.515; O -1.226 0.752 -1.877; O -0.472 1.421 1.822; O 1.719 1.307 -0.289; H -0.279 2.316 1.469; H 2.162 1.130 -1.131; H -2.000 0.128 -1.895; H -2.883 -0.351 0.277; H -0.270 -2.283 -2.116; H -1.592 1.640 -1.641; H -1.369 1.465 2.231; O 0.374 3.486 0.172; H 0.917 4.269 0.337; H 0.998 2.734 -0.100; O -3.242 -0.632 -4.757; H -3.329 -0.788 -3.786; H -2.334 -0.278 -4.844; O -0.519 0.178 -4.438; H 0.122 0.771 -4.858; H -0.673 0.531 -3.527; O -0.248 -2.492 -3.737; H -0.260 -1.567 -4.073; H -1.083 -2.889 -4.082; O -2.103 3.108 -0.878; H -1.228 3.386 -0.506; H -2.398 3.832 -1.451; O -2.728 -3.407 -4.653; H -2.961 -2.489 -4.915; H -3.069 -3.458 -3.728; O -0.614 -2.583 4.423; H 0.148 -1.972 4.397; H -0.500 -3.116 3.600; O -2.766 -1.262 3.251; H -2.007 -1.675 3.726; H -2.502 -1.261 2.306; O -3.779 1.138 0.363; H -3.256 1.833 -0.087; H -3.639 1.320 1.318; O -2.953 1.391 3.005; H -3.169 1.920 3.787; H -2.923 0.440 3.294; O 3.094 1.038 2.022; H 2.594 0.386 2.552; H 2.606 1.106 1.157; O 1.690 -0.991 3.595; H 2.428 -1.577 3.819; H 1.286 -1.386 2.778"}], "run_times": ["a search by a learned potential (OrbMol-v2, with a cheap continuum), with single points by B3LYP-D4 in C-PCM water in PySCF (30 atoms): 1,185 s on 16 vCPUs (AMD EPYC).", "relaxation of the likeliest forms by B3LYP-D4 in C-PCM water, in PySCF, 4 runs (27 to 33 atoms): 95 to 1,662 s each on 16 vCPUs (AMD EPYC, Intel Xeon).", "a search by a learned potential (OrbMol-v2, with a cheap continuum), with single points and forces by B3LYP-D4 in C-PCM water in PySCF, 3 runs (30 to 33 atoms): 603 to 1,476 s each on 16 vCPUs (AMD EPYC).", "relaxation of the likeliest forms by B3LYP-D4 in C-PCM water, in PySCF (21 atoms): 257 s on 8 vCPUs (AMD EPYC).", "a search by a learned potential (OrbMol-v2, with a cheap continuum), with single points by B3LYP-D4 in C-PCM water in PySCF (3 atoms): 18 s on 8 vCPUs (AMD EPYC).", "relaxation of the likeliest forms by B3LYP-D4 in C-PCM water, in PySCF (3 atoms): 17 s on 4 vCPUs (AMD EPYC).", "vibrations by B3LYP-D4 in C-PCM water, in PySCF (3 atoms): 5 s on 4 vCPUs (AMD EPYC).", "def2-TZVPD single points in PySCF, in four functionals in SMD water, and in ωB97M-V also in C-PCM and a vacuum, 4 runs (3 to 21 atoms): 11 to 1,134 s each on 4 vCPUs (AMD EPYC).", "def2-TZVPD single points in PySCF, in four functionals in SMD water, and in ωB97M-V also in C-PCM and a vacuum, 12 runs (23 to 30 atoms): 516 to 1,242 s each on 8 vCPUs (AMD EPYC, Intel Xeon).", "vibrations by B3LYP-D4 in C-PCM water, in PySCF, 7 runs (20 to 30 atoms): 636 to 2,285 s each on 16 vCPUs (AMD EPYC, Intel Xeon).", "a search of outer waters by a learned potential (OrbMol-v2, with a cheap continuum), 6 runs (59 to 66 atoms): 1,271 to 1,708 s each on 32 vCPUs (AMD EPYC).", "relaxation with outer waters by B3LYP-D4 in C-PCM water, in PySCF, 6 runs (59 to 66 atoms): 861 to 1,773 s each on 32 vCPUs (AMD EPYC, Intel Xeon).", "def2-TZVPD single points in PySCF, in three functionals in SMD water, 6 runs (59 to 66 atoms): 1,000 to 1,901 s each on 32 vCPUs (AMD EPYC).", "vibrations with outer waters by B3LYP-D4 in C-PCM water, in PySCF, 7 runs (59 to 66 atoms): 2,172 to 3,943 s each on 32 vCPUs (AMD EPYC, Intel Xeon).", "a search for forms with more bound waters by a learned potential (OrbMol-v2, with a cheap continuum), with single points by B3LYP-D4 in C-PCM water in PySCF (29 atoms): 182 s on 8 vCPUs (AMD EPYC)."]}